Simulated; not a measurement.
{"formula": "C20H24CuN18O8", "space_group": "P-1", "property": "refractive index and optical absorption", "method": {"name": "r²SCAN+rVV10 by independent particles, moved to HSE06's gap, without excitons, local fields, phonons or spin–orbit coupling", "program": "dft", "known_error": "We have no test on magnets, and in our tests on 54 other crystals with direct gaps over 1.2 eV, it missed the refractive index measured below the gap by 3% on average."}, "notes": ["The onsets share the error of HSE06's gap. In our tests on nine magnetic oxides of copper, HSE06's gap was always wider than the measured one, by 1.4 eV on average.", "The remaining notes are on the crystal's structure and ground state.", "Without a U, the gap in r²SCAN+rVV10 of a compound with moments on an open d shell can be several times too narrow.", "r²SCAN+rVV10 can choose the wrong magnetic order, or give one to a crystal that really has none."], "caution": "Some of these results are doubtful; see the notes after them.", "values": {"refractive_index_at_long_wavelengths": 1.67, "electronic_permittivity": 2.77, "refractive_index_at_589_nm": 1.69, "refractive_index_at_589_nm_by_polarisation": {"at 14° from a": 1.61, "at 44° from b": 1.71, "at 30° from c": 1.74}, "birefringence_at_long_wavelengths": 0.128, "birefringence_at_589_nm": 0.136, "abbe_number": 45, "onset_of_direct_absorption_at_1_per_μm_eV": 5.82, "onset_above_band_gap_eV": 2.08, "onset_of_direct_absorption_at_10_per_μm_eV": 6.61, "direct_absorption_at_589_nm_per_μm": 0, "efficiency_of_an_ideal_solar_cell_0.5_μm_thick_by_direct_absorption_percent": 0.0}, "structure": {"cell": {"a": 7.737, "b": 9.461, "c": 10.692, "alpha": 76.54, "beta": 67.53, "gamma": 71.57}, "sites": [["Cu", "1a", 0, 0, 0], ["C", "2i", 0.1268, 0.5048, 0.6436], ["C", "2i", 0.1617, 0.3778, 0.5845], ["C", "2i", 0.2056, 0.6234, 0.5667], ["C", "2i", 0.2335, 0.8099, 0.1796], ["C", "2i", 0.2769, 0.3685, 0.4485], ["C", "2i", 0.3029, 0.2368, 0.3816], ["C", "2i", 0.3252, 0.613, 0.4312], ["C", "2i", 0.3619, 0.485, 0.3732], ["C", "2i", 0.4014, 0.8426, 0.821], ["C", "2i", 0.4189, 0.7364, 0.3472], ["O", "2i", 0.0637, 0.2399, 0.9252], ["O", "2i", 0.2255, 0.5497, 0.9212], ["O", "2i", 0.3058, 0.4792, 0.1046], ["O", "2i", 0.3774, 0.3184, 0.966], ["N", "2i", 0.1707, 0.9402, 0.1124], ["N", "2i", 0.2108, 0.9651, 0.7072], ["N", "2i", 0.2099, 0.0474, 0.1536], ["N", "2i", 0.2237, 0.9256, 0.8341], ["N", "2i", 0.3027, 0.4497, 0.9976], ["N", "2i", 0.2945, 0.9864, 0.2425], ["N", "2i", 0.3101, 0.838, 0.2606], ["N", "2i", 0.373, 0.9092, 0.6194], ["N", "2i", 0.4943, 0.8323, 0.6886], ["H", "2i", 0.0431, 0.6863, 0.0205], ["H", "2i", 0.0399, 0.5094, 0.7502], ["H", "2i", 0.1021, 0.2845, 0.6453], ["H", "2i", 0.1762, 0.249, 0.9396], ["H", "2i", 0.1782, 0.7226, 0.6127], ["H", "2i", 0.2277, 0.7006, 0.1689], ["H", "2i", 0.2346, 0.2717, 0.3032], ["H", "2i", 0.2421, 0.1494, 0.4555], ["H", "2i", 0.4265, 0.8078, 0.4105], ["H", "2i", 0.4586, 0.4759, 0.2688], ["H", "2i", 0.4662, 0.791, 0.8998], ["H", "2i", 0.4364, 0.3095, 0.7211]], "relaxed_in": "r²SCAN+rVV10", "starting_structure": "a measured one from the Crystallography Open Database"}, "ground_state": {"method": "r²SCAN+rVV10", "program": "dft", "energy_above_hull_meV_per_atom": 383, "magnetic_order": "ferromagnetic", "kind_of_order_is_decided_in_this_method": false}, "notes_on_the_results": {"notes": ["Every transition is moved up by 2.15 eV, which makes the least direct gap 3.74 eV, as in HSE06. That is also its band gap.", "The transition across r²SCAN+rVV10's least direct gap, at Γ, is forbidden or nearly so: its Kane energy 2|p|²/m is under 0.01 eV. No transition at that point up to 3.0 eV higher has a mean Kane energy of 1 eV.", "Direct absorption that is under 1 per μm, but can still matter in a thick piece, begins at the least direct gap of 3.74 eV.", "Some polarisation reaches 1 per μm at 4.51 eV, and each has done so by 5.94 eV. But they don't all reach it at once until 6.20 eV.", "Up to 11 eV, the mean ε₂, smoothed by 0.1 eV, has peaks of 5.8 at 7.5 eV and 2.4 at 8.6 eV.", "The shift exceeds the gap that it corrects, so the strength of the absorption near the edge is uncertain. Where that absorption is strong, the index is uncertain too, even at long wavelengths. In a magnet one shift for all transitions is crude, and those within an ion's own shell, which colour many such crystals, are missing. Local fields would lower the index and the absorption most for light polarised perpendicular to its chains.", "The remaining notes are on the crystal's structure and ground state.", "Its volume ends 5% smaller than in the measured structure from which it began. The calculation leaves out thermal and zero-point expansion.", "The magnetic order is undecided, since the lowest states are too close to rank with confidence. The spins lie 7.7 Å or more apart and hardly couple, so they would be paramagnetic at all but the lowest temperatures."]}, "run_times": {"this_property": ["HSE06 single point with band energies (71 atoms, 12 k-points, bands at 7 k-points, spin-polarised): 86 s on 32 vCPUs (AMD EPYC).", "r²SCAN+rVV10 single point with independent-particle optics (71 atoms, 80 k-points, 299 bands, k·p interpolation between the k-points, spin-polarised): 5.5 min on 16 vCPUs (AMD EPYC).", "r²SCAN+rVV10 single point with independent-particle optics (71 atoms, 80 k-points, 1 k-point for the optics, 91 empty bands, spin-polarised): 3.6 min on 16 vCPUs (AMD EPYC).", "Together these used 3.2 vCPU-hours."]}}